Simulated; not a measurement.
{"formula": "Na2Ti2As2O", "space_group": "I4/mmm", "property": "relaxed structure and ground state", "method": {"name": "r²SCAN", "program": "VASP 6.6.1", "in_general": "The crystal is relaxed with density functional theory in VASP, a plane-wave PAW code, using r²SCAN, a meta-GGA functional, with spin. DFT starts from a learned potential's guess (PET-MAD or PET-OMat) where that lies near the starting structure, and from the starting structure too where the guess goes far. A few collinear magnetic orders are tried wherever a moment survives, and the relaxation keeps the starting symmetry unless such an order lowers it. All this is at 0 K, for perfectly ordered crystals, without zero-point energy, spin–orbit coupling, a Hubbard U or long-range dispersion forces. VASP gives the energies, forces and stresses, and our own optimiser moves the atoms and the cell, with the stress corrected for the finite cutoff."}, "caution": "Some of these results are doubtful; see the notes after them.", "structure": {"cell": {"a": 4.063, "c": 15.18}, "sites": [["Na", "4e", 0, 0, 0.181], ["Ti", "4c", 0, 0.5, 0], ["As", "4e", 0, 0, 0.3815], ["O", "2a", 0, 0, 0]], "relaxed_in": "r²SCAN", "starting_structure": "a calculated one from the Materials Project", "before_relaxation": {"space_group": "I4/mmm", "cell": {"a": 4.07, "c": 15.477}, "sites": [["Na", "4e", 0, 0, 0.182], ["Ti", "4c", 0, 0.5, 0], ["As", "4e", 0, 0, 0.3825], ["O", "2a", 0, 0, 0]]}}, "values": {"volume_Å3_per_atom": 17.9, "density_g_per_cm3": 4.08, "formation_energy_eV_per_atom": -1.448, "cohesive_energy_eV_per_atom": 4.31, "band_gap_eV": 0.17, "least_direct_gap_eV": 0.31, "magnetic_order": "antiferromagnetic", "net_spin_moment_μB_per_formula_unit": 0.0, "largest_atomic_spin_moment_μB": 0.48}, "notes_on_the_results": {"notes": ["Relaxed Na₂Ti₂As₂O: space group I4/mmm, 7 atoms in the primitive cell, 17.90 Å³ per atom, 4.08 g/cm³", "Neighbours: Na has 1 O at 2.75 Å and 5 As (4 at 3.03 and 1 at 3.04 Å) [NaOAs₅ octahedron, angles 72 to 108°]. Ti has 2 O at 2.03 Å (180° apart), 4 As at 2.71 Å and 4 Ti at 2.87 Å [TiO₂As₄ octahedron, angles 83 to 97°]. As has 4 Ti at 2.71 Å and 5 Na (4 at 3.03 and 1 at 3.04 Å). O has 4 Ti at 2.03 Å and 2 Na at 2.75 Å. The shortest Na–Ti distance is 3.42 Å and Na–Na 3.56 Å.", "Formation energy: −1.448 eV per atom, from bcc Na (space group Im-3m), ω-Ti (space group P6/mmm, lower in r²SCAN than its usual form), black As (space group Cmce, not its usual form) and O₂ molecules.", "Magnetism: antiferromagnetic, with no net moment. Spins are opposed in half of the Ti–Ti pairs at 2.87 Å and in half at 4.06 Å. The pairs that O bridges at over 140° are Ti–O–Ti at 4.06 Å (180°), all opposed. The moments within atomic spheres, whose radii are about 0.4 of each atom's shortest bond and so grow with it, are Ti ±0.48; As ±0.05 and 0.00 μB.", "This is the lowest state found from nine collinear starts. On the structure relaxed from parallel spins, rougher runs with fewer k-points give the states these energies in meV per Ti, by the share of Ti–Ti pairs that are opposed: this order (half at 2.88 Å, half at 4.07 Å and half at 7.59 Å), −8.5; parallel, 0; none at 2.88 Å, none at 4.07 Å and all at 7.59 Å, +3.2; all at 2.88 Å, none at 4.07 Å and all at 7.59 Å (0.2 μB on Ti), +21; half at 2.88 Å, all at 4.07 Å and none at 7.59 Å (0.2 μB on Ti), +43. With each relaxed and with the full k-points, this state lies 21 meV per Ti below parallel spins. The list leaves out further states, from +5.9 up.", "This order shifts atoms by up to 0.03 Å, which is averaged out in the structure above.", "Band gap (r²SCAN): 0.17 eV, indirect. The least direct gap is 0.31 eV. That is in the zone of the magnetic cell, which is 4 times as large as the crystal's primitive cell and folds its bands."]}, "run_times": {"this_calculation": ["The learned potential PET-MAD, first guess at the structure, which DFT may not use (7 atoms): 23 s on 4 vCPUs (AMD EPYC).", "VASP, r²SCAN single point, 7 runs (light settings): from 73 s (7 atoms, 243 k-points) to 12 min (14 atoms, 128 k-points, spin-polarised) on 4 vCPUs (Intel Xeon), summing to 36 min.", "VASP, r²SCAN single point, 8 runs (spin-polarised): from 3.6 min (7 atoms, 400 k-points) to 38 min (28 atoms, 45 k-points) on 16 vCPUs, summing to 2.0 h.", "The learned potential PET-OMat, finite-difference Hessian to precondition DFT's relaxation, 3 runs: from 11 s (7 atoms) to 15 s (28 atoms) on 4 vCPUs (AMD EPYC), summing to 38 s.", "VASP, r²SCAN relaxation, 2 runs (7 atoms, spin-polarised): 8.1 min (400 k-points, 3 steps) and 8.3 min (243 k-points, 4 steps) on 16 vCPUs.", "VASP, r²SCAN relaxation (28 atoms, 18 k-points, spin-polarised, 4 steps): 43 min on 32 vCPUs (AMD EPYC).", "VASP, r²SCAN single point with band energies (28 atoms, 45 k-points, bands at 220 k-points, spin-polarised): 1.8 h on 32 vCPUs (Intel Xeon).", "Together these used 119 vCPU-hours."]}}